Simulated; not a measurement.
{"formula": "Mg2CdTe3", "space_group": "Cc", "property": "quasiparticle band gap", "method": {"name": "G₀W₀ from r²SCAN, without phonons or spin–orbit coupling, but for the values that name the coupling", "program": "dft", "known_error": "In our tests on 16 semiconductors with heavy atoms, none an oxide, G₀W₀ from r²SCAN missed the measured band gap by 0.2 eV on average without spin–orbit coupling, and by 0.13 with it."}, "notes": ["For the gap with spin–orbit coupling, each band edge is moved as the coupling moves it in r²SCAN.", "The DFT code gives the quasiparticle levels, and our own scripts extrapolate them in plane waves and k-points and interpolate them onto a denser mesh of k-points."], "structure": {"cell": {"a": 7.914, "b": 13.713, "c": 7.921, "beta": 109.45}, "sites": [["Mg", "4a", 0, 0.0831, 0], ["Mg", "4a", 0.0017, 0.2495, 0.5001], ["Cd", "4a", 0.0016, 0.4161, 1.0007], ["Te", "4a", 0.3733, 0.0853, 0.122], ["Te", "4a", 0.3748, 0.2524, 0.6272], ["Te", "4a", 0.3806, 0.4166, 0.1272]], "relaxed_in": "r²SCAN+rVV10", "starting_structure": "a calculated one from the Alexandria database"}, "values": {"band_gap_eV": 3.28, "gap_type": "direct", "valence_top_at": "Γ", "conduction_bottom_at": "Γ", "least_direct_gap_eV": 3.28, "numerical_error_eV": 0.06, "quasiparticle_weight_at_valence_top": 0.78, "quasiparticle_weight_at_conduction_bottom": 0.81, "gap_between_the_same_states_in_r²SCAN_eV": 2.45, "gap_between_the_same_states_with_bare_exchange_eV": 8.0, "band_gap_with_spin_orbit_eV": 3.02, "least_direct_gap_with_spin_orbit_eV": 3.02}, "ground_state": {"method": "r²SCAN+rVV10", "program": "dft", "energy_above_hull_meV_per_atom": 2, "band_gap_eV": 2.4, "band_gap_with_spin_orbit_eV": 2.14, "magnetic_order": "none"}, "notes_on_the_results": {"notes": ["G₀W₀ starts from r²SCAN without rVV10, whose gap on this structure is 2.45 eV.", "On 18 k-points, with the screening and the empty bands cut off at 100 eV, G₀W₀'s gap is an unconverged 3.17 eV. Extrapolating the mesh, from 8 and 18 points, changes that by +0.02 eV. Extrapolating the basis, by runs with harder PAW files and cutoffs of up to 260 eV on a coarser mesh, and by a remainder that is fitted to higher cutoffs in small cells, changes it by +0.08 eV. The numerical error is about ±0.06 eV, mostly from the basis."]}, "run_times": {"this_property": ["G₀W₀@r²SCAN quasiparticle energies with their ground state, 3 runs (12 atoms): from 22 s (2×2×2 k-mesh, 1,008 bands, 100 eV screening cutoff) to 61 s (18 k-points, 1,008 bands, 100 eV screening cutoff) on 16 vCPUs (AMD EPYC), summing to 1.9 min.", "G₀W₀@r²SCAN quasiparticle energies with their ground state, 3 runs (12 atoms, 1 k-point): from 15 s (1,008 bands, 100 eV screening cutoff) to 46 s (2,038 bands, 165 eV screening cutoff) on 4 vCPUs (AMD EPYC), summing to 85 s.", "r²SCAN+rVV10 single point with band energies (12 atoms, 3×3×3 k-mesh, bands at 6 k-points): 14 s on 4 vCPUs (Intel Xeon 6975P-C).", "r²SCAN single point, 2 runs (12 atoms): 36 s (3×3×3 k-mesh) and 56 s (96 k-points) on 4 vCPUs (Intel Xeon Platinum 8488C).", "r²SCAN single point with band energies, 2 runs (12 atoms, 3×3×3 k-mesh): 12 s (bands at 5 k-points) and 37 s (bands at 80 k-points) on 4 vCPUs (AMD EPYC 9R45).", "r²SCAN+SOC single point with band energies (12 atoms, 3×3×3 k-mesh, with a search for the band edges over many further k-points): 14 s on 16 vCPUs (AMD EPYC).", "Together these used 50 vCPU-minutes."]}}